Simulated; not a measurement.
{"formula": "Tl2PrBiS4", "space_group": "P2/m", "property": "band gap", "method": {"name": "HSE06, without phonons or spin–orbit coupling", "program": "Our DFT code (and our DFT code for the ground state's spin–orbit coupling)", "known_error": "We have no test on a narrow gap among heavy atoms with 4f electrons in the core, and in our tests on 56 compounds of Tl, Pb or Bi, HSE06 without spin–orbit coupling missed the measured gap by 0.5 eV on average, and was usually too wide."}, "notes": ["Real 4f levels can lie within the gap, and absorb light below it.", "Coordinates of k are in the reciprocal axes of the conventional cell.", "The remaining notes are on the crystal's structure and ground state.", "Pr is calculated as trivalent, with its 4f electrons held in the core, so their moment and levels are left out. Its PAW file is pslibrary's, regenerated with an added f projector that was set by agreement with VASP.", "The ground state's two gaps alone don't show whether spin–orbit coupling has inverted the bands."], "caution": "Some of these results are doubtful; see the notes after them.", "values": {"band_gap_eV": 1.36, "gap_type": "indirect", "valence_top_at": "zone-boundary point k = (0, 0, 0.5)", "conduction_bottom_at": "Γ", "least_direct_gap_eV": 1.73, "least_direct_gap_at": "Γ", "band_gap_with_spin_orbit_eV": null}, "structure": {"cell": {"a": 7.18, "b": 4.139, "c": 7.77, "beta": 107.94}, "sites": [["Tl", "1a", 0, 0, 0], ["Tl", "1e", 0.5, 0.5, 0], ["Pr", "1f", 0, 0.5, 0.5], ["Bi", "1g", 0.5, 0, 0.5], ["S", "2m", 0.2393, 0, 0.7101], ["S", "2n", 0.2651, 0.5, 0.2894]], "relaxed_in": "r²SCAN+rVV10", "starting_structure": "a calculated one from the Alexandria database"}, "ground_state": {"method": "r²SCAN+rVV10", "program": "Our DFT code, and our DFT code for spin–orbit coupling", "energy_above_hull_meV_per_atom": 8, "band_gap_eV": 1.04, "band_gap_with_spin_orbit_eV": 0.47, "magnetic_order_without_4f_moments": "none"}, "notes_on_the_results": {"notes": ["The gap with spin–orbit coupling isn't calculated in HSE06, since the build that ran it can't add the coupling with 4f electrons in the core. The change that the coupling makes in the ground state's gap can't stand in for HSE06's, since that gap is closed or may be inverted.", "Spin–orbit coupling, which is left out, may narrow this gap, or close or invert one so narrow.", "The remaining notes are on the crystal's structure and ground state.", "The earlier builds can't add it with PAW files that hold 4f electrons in the core. The two runs' gaps are 0.47 eV with the coupling and 1.05 eV without it. The gap with the coupling is given as it stands, so its difference from the ground state's own gap includes the change of PAW data."]}, "run_times": {"this_property": ["Our DFT code, HSE06 single point with band energies (8 atoms, 72 k-points, bands at 4 k-points): 2.4 min on 16 vCPUs (Intel Xeon)."]}}